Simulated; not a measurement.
{"fragment": "chain-C6", "formula": "C6", "abbreviations": {"chain-C6": "a chain of bare carbon atoms, C6"}, "face": "Mo(110)", "about": "Part of a survey of atoms and small clusters of C, B, Si and P, some with N or O, which a precursor or co-reactant might leave in the thermal atomic layer deposition of Mo on itself. The slab was cut from the crystal at rev-vdW-DF2's lattice (a = 3.149 Å), and is 6.7 Å thick, with its lowest 50% of atoms held. In rev-vdW-DF2's tests of this slab with Cl, CO and an adatom, a finer k-mesh than the energies' moved an energy of adsorption by up to 0.03 eV (1.5%), a wider cell (where the site was the same) by 0.02 eV (0.8%), and more held layers by 0.02 eV (0.9%), where the percentages are of those energies' mean size. ", "method": "Plane-wave PAW DFT. rev-vdW-DF2 made the structures and vibrations, from starts that learned potentials proposed, and r²SCAN+rVV10, optB88-vdW and RPBE are single points on those structures. optB88-vdW is close kin to rev-vdW-DF2, so their agreement shows little, and RPBE has no dispersion, so it binds large fragments too weakly. A star marks what is adsorbed. Each fragment is alone in its cell on a clean face, where a film that grows is crowded and rough. Energies are electronic, with no zero-point energy unless they say so. The slab is Mo64, with its lowest 32 atoms held, in a cell of 1.12 nm² by 22.5 Å, with a dipole correction. Its k-mesh is 2×2 shifted for structures and 3×3 for energies, which are extrapolated from a Gaussian smearing of 0.2 eV. Each energy had a search for lower electronic states. rev-vdW-DF2's also tested for a magnet, and the other methods have spin only where it found one. Free molecules and solids were relaxed in rev-vdW-DF2 too, in cells and meshes of their own, and each method has one cutoff for them and the slab. Atoms count as bonded within 1.22 times the sum of their covalent radii plus 0.1 Å, and hollows of different stacking aren't told apart. Wavenumbers are with the slab held still, so by the reduced mass the stretch of a bond to one of its atoms is too low, by up to about half where that atom is much the lighter.", "search": "The learned potential PET-MAD relaxed 112 starts, which were made by docking it at random sites. It then tried 96 changes to the lowest. Another learned potential relaxed 144 more starts. DFT relaxed 2 of the proposed structures.", "known_errors": ["Against 9 binding energies of H, O and small molecules on Ru, Rh and Ir, derived from measurements, the mean absolute error was 0.33 eV (29% of the mean size) in rev-vdW-DF2, 0.49 (43%) in r²SCAN+rVV10, 0.33 (29%) in optB88-vdW and 0.29 (25%) in RPBE. In rev-vdW-DF2, all of them were too strong. RPBE's error is mostly that of NH₃ and two alkanes, which it binds too weakly or not at all. In rev-vdW-DF2, 7 differences between them of over 0.2 eV (0.61 on average) were 25% off, and 100% had the right sign. So rev-vdW-DF2 missed our pass mark (0.2 eV and 25%, with differences under 50% off and 85% right in sign). Trends between faces are barely tested. No measured case had a halogen, a precursor or a large ligand, or was on Mo or a compound.", "No measured case had B, Si, P, a bare cluster or a C–C scission, and the error in an energy of formation grows with each atom.", "A random 75 early fragments were searched again, about three times as hard and from another seed. In rev-vdW-DF2 that found a state over 0.1 eV lower (3% of a mean formation energy) in 6 of them, by at most 0.8 eV. The larger ones among them had had about 50 to 65 starts on PET-MAD, where later ones have 112."], "first_starts_that_became_something_else_on_PET-MAD": {"ring-C6*": 2}, "formation_energy_eV": {"reaction": "6 CH4(g) → chain-C6* + 12 H2(g)", "rev-vdW-DF2": 6.62, "r²SCAN+rVV10": 7.29, "optB88-vdW": 6.86, "RPBE": 8.49, "range": "1.87 eV, 26% of their mean size (0.67 eV without RPBE)", "signs": "agree"}, "formation_energy_per_atom_eV": {"rev-vdW-DF2": 1.1, "r²SCAN+rVV10": 1.21, "optB88-vdW": 1.14, "RPBE": 1.42}, "in_rev-vdW-DF2": {"bonded": "C to 3 Mo (×6)", "bonds_to_the_slab_Å": {"C1–Mo(s)": [2.04, 2.17, 2.23], "C2–Mo(s)": [2.25, 2.27, 2.4], "C3–Mo(s)": [2.21, 2.25, 2.45], "C4–Mo(s)": [2.21, 2.25, 2.45], "C5–Mo(s)": [2.25, 2.27, 2.4], "C6–Mo(s)": [2.04, 2.17, 2.23]}, "own_bonds_Å": {"C1–C2": 1.38, "C2–C3": 1.44, "C3–C4": 1.43, "C4–C5": 1.44, "C5–C6": 1.38}, "bader_charge_e": -3.14, "bader_charges_e": {"C1": -0.72, "C2": -0.43, "C3": -0.42, "C4": -0.42, "C5": -0.43, "C6": -0.72}, "work_function_eV": {"clean": 4.84, "with_it": 5.0}, "d_band_centre_of_the_bonded_atoms_when_clean_eV": -0.21, "largest_move_of_a_slab_atom_Å": 0.16, "wavenumbers_cm-1": "283 311 335 336 402 410 428 469 489 513 535 538 622 785 942 1220 1320 1348", "poses_and_their_eV_above_it_on_the_structures_mesh": [["C to 3 Mo (×6)", 0.0], ["C to 3 Mo (×6)", 0.66]], "structure_Å": "C1 0.00 0.00 1.39; C2 1.02 -0.91 1.60; C3 1.09 -2.35 1.59; C4 2.26 -3.17 1.59; C5 3.64 -2.77 1.60; C6 4.84 -3.42 1.39; Mo(s) -0.40 -1.76 0.08; Mo(s) -1.31 0.93 0.12; Mo(s) 1.50 0.87 0.07; Mo(s) 2.51 -1.58 0.03; Mo(s) 0.63 -4.24 0.11; Mo(s) 3.32 -4.39 0.08; Mo(s) 5.16 -1.72 0.07; Mo(s) 6.15 -4.34 0.12"}, "run_times": ["a search for a fragment's poses with the learned potential PET-MAD (70 atoms): 261 s on 16 vCPUs (AMD EPYC).", "relaxations with a learned potential, and not DFT (70 atoms): 6 s on one shared H100.", "rev-vdW-DF2 relaxation of a slab, 3 runs (64 to 70 atoms): 29 to 227 s each on 16 vCPUs (AMD EPYC, Intel Xeon).", "rev-vdW-DF2 single point on a slab, with a search for lower electronic states, 3 runs (64 to 70 atoms): 19 to 408 s each on 16 vCPUs (AMD EPYC, Intel Xeon).", "r²SCAN+rVV10 single point on a slab, with a search for lower electronic states, 2 runs (64 to 70 atoms): 123 to 166 s each on 16 vCPUs (AMD EPYC).", "optB88-vdW single point on a slab, with a search for lower electronic states, 2 runs (64 to 70 atoms): 37 to 108 s each on 16 vCPUs (AMD EPYC).", "RPBE single point on a slab, with a search for lower electronic states, 2 runs (64 to 70 atoms): 32 to 111 s each on 16 vCPUs (AMD EPYC, Intel Xeon).", "rev-vdW-DF2 force constants of an adsorbate by finite differences in the DFT code (70 atoms): 528 s on 16 vCPUs (AMD EPYC)."]}